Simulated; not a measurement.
{"formula": "Ba2CoRuO6", "space_group": "I4/mmm", "property": "Bader charges", "method": {"name": "r²SCAN+U (U = 2.3 eV on Co), with Bader's analysis of the density", "program": "our DFT code", "known_error": "In our tests on over 100 crystals, our DFT code's and VASP's mean charges of an element differed by 0.01 e in the median, and by about 0.3 e at most, in perchlorates, where our DFT code's match a calculation with all the electrons."}, "notes": ["A Bader charge is not an oxidation state: in a salt it's usually smaller, and in an alloy it also counts how the atoms share the space.", "Our own script averages the atoms' charges, and gives any maximum of the density on a bond between two like atoms of a non-metal or metalloid to those atoms.", "Electrons between the atoms, as in an electride, count as an atom's unless the density has a maximum there.", "The remaining notes are on the crystal's structure and ground state.", "r²SCAN+U can choose the wrong magnetic order, or give one to a crystal that really has none.", "With a U, an order of the d orbitals can distort a crystal far more than it really does."], "caution": "The crystal's structure or ground state is in some doubt; see the notes after the results.", "values": {"mean_charges_e": {"Ba": 1.6, "Co": 1.55, "Ru": 2.14, "O": -1.15}, "mean_basin_volumes_Å3": {"Ba": 20.6, "Co": 8.5, "Ru": 9.3, "O": 11.8}}, "structure": {"cell": {"a": 5.756, "c": 7.836}, "sites": [["Ba", "4d", 0, 0.5, 0.25], ["Co", "2a", 0, 0, 0], ["Ru", "2b", 0, 0, 0.5], ["O", "4e", 0, 0, 0.2523], ["O", "8h", 0.2619, 0.2619, 0]], "relaxed_in": "r²SCAN+U (U = 2.3 eV on Co)", "starting_structure": "a calculated one from the Alexandria database"}, "ground_state": {"method": "r²SCAN+U", "program": "our DFT code", "energy_above_hull_meV_per_atom": 38, "magnetic_order": "antiferromagnetic"}, "notes_on_the_results": {"notes": ["The remaining notes are on the crystal's structure and ground state.", "The crystal's relaxation began in space group Fm-3m with 10 atoms in the primitive cell, and didn't keep that symmetry.", "The crystal lies 38 meV per atom above another structure of this formula, one from our own calculations in space group C2/m.", "Against the structure on which the magnetic orders were first compared, the lowest one's relaxation strains the crystal by up to 2.7% and shifts atoms by up to 0.06 Å.", "The crystal comes out as a metal with its U, which suits insulators: a U favours moments, and an order of charges or orbitals that would open a gap can be missed.", "The ground state leaves out spin–orbit coupling, which is strong on Ru, and can change or remove the moments, and with them the order and any gap."]}, "run_times": {"this_property": ["Our DFT code, r²SCAN+U single point with Bader charges (20 atoms, 392 k-points, spin-polarised): 2.1 min on 16 vCPUs (Intel Xeon)."]}}